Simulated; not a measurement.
{"material": "P4/nmm HfSiS(001) on Fm-3m Co(100)", "family": "joints between two conductors", "design": {"substrate": "Co Fm-3m", "film": "HfSiS", "fit": 1}, "method": "One abrupt interface between two stoichiometric slabs in vacuum, at 0 K, with the film strained to the substrate. Indices are on the axes of each space group's standard setting. Each crystal was relaxed beforehand in r²SCAN+rVV10 in VASP. The learned potential PET-MAD ranked its faces and endings, and with D3 chose the arrangement, and but for magnetic metals and some other magnets set the film's thinning and inner displacements and each slab's far face, which DFT holds as they are. r²SCAN+rVV10 in our DFT code (PAW, 480 eV, dipole correction) relaxed up to 6 Å on each side of the interface, and the same atoms of each slab alone, for up to three pairs of endings. The values are those of the pair with the highest work of separation less the cost of its two cuts, which is the potential's less what the bare slabs gain in DFT.", "check_against_measurements": {"summary": "The works were compared with published values for 30 pairs. The 6 pairs of solid elements, whose values rest on estimated surface energies, were 0.27 J/m² off (root mean square), but the 24 of a metal on a carbide, nitride or boride, mostly measured as liquid drops and then raised by 28% (the median by which the solid metals' calculated surface energies exceed their liquids' measured surface tensions), were 1.3 J/m² too high on average, and their differences hardly beat predicting none (1.15 against 1.26 J/m²). The work functions of 41 faces, nearly all of elements, were 0.31 eV off, and 0.11 eV too low on average. Works between other compounds, and the distance, are unchecked. About a fifth of the library was added after this comparison: most of its magnets, ordered alloys and semimetals, every crystal of over 24 atoms, and those with Pr, Nd or a noble gas.", "properties": {"work of separation": {"bar": "missed, with an error in a change of 1.18 J/m², against a bar of 0.45 and 1.44 for predicting no change", "least_change_taken_as_resolved": "1.45 J/m²"}, "contact potential": {"bar": "missed, with an error in a change of 0.41 eV, against a bar of 0.30 and 0.82 for predicting no change", "least_change_taken_as_resolved": "0.45 eV"}}}, "warnings": ["Nothing tests how far the two crystals would react in time, or whether this interface could be grown. Other faces, endings or oxygen contents can give very different values."], "caution": "Some of these results are doubtful; see the notes after them.", "substrate": {"formula": "Co", "space_group": "Fm-3m", "lattice_lengths_A": [3.502, 3.502, 3.502], "face": "(100)", "cells_in_the_ending": 1, "outer_planes_before_relaxing": "Co, Co at 1.8 Å", "bare_work_function_eV": 4.45}, "film": {"formula": "HfSiS", "space_group": "P4/nmm", "lattice_lengths_A": [3.515, 3.515, 7.999], "face": "(001)", "cells_in_the_ending": 1, "outer_planes_before_relaxing": "S, Hf at 0.9 Å", "on_the_relaxed_bare_face": "each element's outermost atom lies at a depth of 0.0 Å for S, 1.0 Å for Hf and 3.1 Å for Si", "note": "The lattice lengths are the unstrained crystal's, and the bare levels the strained film's.", "bare_work_function_eV": 4.7}, "fit": "1 cell of HfSiS(001) on 2 of Co(100), with [010] along [001], in 12.3 Å² and 26 atoms; the film is strained by −0.4% and −0.4% in the plane and +0.5% along its normal", "values": {"work_of_separation_J_per_m2": 1.8, "shortest_distance_across_A": 2.31, "contact_potential_eV": 0.25}, "standard_errors": {}, "definitions": {"work_of_separation_J_per_m2": "The energy to part the interface into two relaxed slabs, with the film still strained.", "shortest_distance_across_A": "The shortest distance between an atom of the substrate and one of the film.", "contact_potential_eV": "The film's work function less the substrate's, on the bare faces that join."}, "search": ["the learned potential PET-MAD, with D3's dispersion, relaxed 32 placings, and has a work of separation of 3.09 J/m² for this one", "HfSiS ends, before relaxing and in one cell of its face, in S, Hf at 0.9 Å", "the potential has no spin, and was given Ni in place of Co", "in the search, ferromagnetic Co kept its bulk's structure throughout"], "other_endings": [], "bonding": "shortest distance across 2.31 Å (S–Co, the film's atom first); contacts within 1.17 times their covalent radii and 0.7 Å of both atoms' shortest: S–Co 32.6 per nm² at 2.31 Å", "structure": {"cell_A": [[2.476, 2.476, 0.0], [-2.476, 2.476, 0.0], [0.0, 0.0, 40.32]], "symbols": "Co Co Co Co Co Co Co Co Co Co Co Co Co Co S Hf Si Si Hf S S Hf Si Si Hf S", "substrate_atoms": 14, "positions_from_the_learned_potential_A": [[0.0, 0.0, 7.11], [1.24, 1.24, 8.86], [0.0, 0.0, 10.61], [1.24, 1.24, 12.36], [0.0, 0.0, 14.11], [1.24, 1.24, 15.86], [0.0, 0.0, 17.61], [0.0, 2.48, 7.11], [1.24, 3.71, 8.86], [0.0, 2.48, 10.61], [1.24, 3.71, 12.36], [0.0, 2.48, 14.11], [1.24, 3.71, 15.86], [0.0, 2.48, 17.61], [-1.24, 1.24, 33.21], [1.24, 1.24, 32.23], [-0.0, 0.0, 30.11], [-0.0, 2.48, 30.11], [1.24, 3.71, 27.98], [1.24, 1.24, 27.08], [1.24, 3.72, 25.13], [1.24, 1.24, 24.23], [2.47, 2.48, 22.1], [-0.0, 2.48, 22.1], [1.23, 3.72, 19.98], [1.24, 1.24, 19.05]], "relaxed_positions_A": [[0.0, 0.0, 7.11], [1.24, 1.24, 8.86], [0.0, 0.0, 10.61], [1.24, 1.24, 12.36], [-0.0, -0.0, 14.09], [1.24, 1.24, 15.82], [-0.0, -0.0, 17.56], [0.0, 2.48, 7.11], [1.24, 3.71, 8.86], [0.0, 2.48, 10.61], [1.24, 3.71, 12.36], [-0.0, 2.48, 14.09], [1.24, 3.71, 15.88], [-0.0, 2.48, 17.56], [-1.24, 1.24, 33.27], [1.24, 1.24, 32.28], [0.0, 0.0, 30.16], [-0.0, 2.48, 30.16], [1.24, 3.71, 28.03], [1.24, 1.24, 27.14], [1.24, 3.71, 25.19], [1.24, 1.24, 24.29], [2.48, 2.48, 22.14], [-0.0, 2.48, 22.14], [1.24, 3.71, 20.02], [1.24, 1.24, 19.07]], "largest_force_eV_per_A": 0.063}, "notes_on_the_results": {"warnings": ["HfSiS has few states at its Fermi level, which its faces, strain or doping can therefore move, and it's calculated without spin–orbit coupling."]}, "run_times": ["structure search with the learned potential PET-MAD and D3 (26 atoms): 69 s on 16 vCPUs (AMD EPYC).", "r²SCAN+rVV10 relaxation of a slab in our DFT code, 3 runs (12 to 26 atoms): 21 to 250 s each on 16 vCPUs (AMD EPYC, Intel Xeon).", "r²SCAN+rVV10 single point of a slab in our DFT code, 3 runs (12 to 26 atoms): 37 to 698 s each on 16 vCPUs (Intel Xeon)."]}